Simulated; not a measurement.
{"formula": "Er2O2(CN2)", "space_group": "P-3m1", "property": "band gap", "method": {"name": "HSE06, without phonons or spin–orbit coupling", "program": "our DFT code"}, "notes": ["Real 4f levels can lie within the gap, and absorb light below it.", "Coordinates of k are in the reciprocal axes of the conventional cell.", "The remaining notes are on the crystal's structure and ground state.", "Er is calculated as trivalent, with its 4f electrons held in the core, so their moment and levels are left out. Its PAW file is pslibrary's, regenerated with an added f projector that was set by agreement with VASP."], "values": {"band_gap_eV": 5.24, "gap_type": "direct", "valence_top_at": "Γ", "conduction_bottom_at": "Γ", "least_direct_gap_eV": 5.24}, "structure": {"cell": {"a": 3.656, "c": 8.11}, "sites": [["Er", "2d", "1/3", "2/3", 0.3237], ["C", "1a", 0, 0, 0], ["O", "2d", "1/3", "2/3", 0.6025], ["N", "2c", 0, 0, 0.1512]], "relaxed_in": "r²SCAN", "starting_structure": "a calculated one from the Materials Project"}, "ground_state": {"method": "r²SCAN", "program": "our DFT code", "energy_above_hull_meV_per_atom": 0, "band_gap_eV": 4.4, "magnetic_order_without_4f_moments": "none"}, "notes_on_the_results": {"notes": ["The valence bands are as high at a point near k = (0.05, 0, 0.11), to within 0.01 eV.", "The remaining notes are on the crystal's structure and ground state.", "An estimate puts this formula's other structure higher. It rests on a stored DFT result in VASP's r²SCAN, shifted by a fit to the scale of our DFT code's r²SCAN. Only the shift depends on a structure that a learned potential relaxed."], "on_the_method": {"known_error": "In our tests on crystals other than halides to which it gave 4 to 6 eV, HSE06 missed 14 measured band gaps by 0.4 eV on average, nearly always too narrow, and 28 edges of absorption by as much, either way."}}, "run_times": {"this_property": ["Our DFT code, HSE06 single point with band energies (7 atoms, 75 k-points, bands at 5 k-points): 30 s on 16 vCPUs (AMD EPYC)."]}}